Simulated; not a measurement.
{"formula": "Ta2SeS3", "space_group": "P-6m2", "property": "plasma frequency and Fermi velocity", "method": {"name": "r²SCAN+rVV10", "program": "The DFT code and BoltzTraP2 26.3.1", "known_error": "In our tests on 28 metals, its plasma frequencies missed the measured ones by 13% in the median and were mostly too high, most of all in the magnets Fe and FeSn, at 1.7 and 2.6 times the measured."}, "notes": ["BoltzTraP2 interpolated the bands from 588 irreducible k-points. The sums over the Fermi surface are at 300 K, without spin–orbit coupling. The plasma frequency is Drude's, unscreened. All electrons are taken to have one mean free path λ, which isn't calculated. Correlations that make electrons heavier are left out.", "These are the figures of the magnetic order that is given, and can change much with that order.", "The remaining notes are on the crystal's structure and ground state.", "The magnetic orders were compared without spin–orbit coupling, which is strong on Ta, and can change which is lowest."], "caution": "The crystal's structure or ground state is in some doubt; see the notes after the results.", "values": {"plasma_frequency_eV": 2.12, "rms_fermi_velocity_1e5_m_per_s": 2.73, "resistivity_times_mean_free_path_1e-16_ohm_m2": 32.9, "lowest_plasma_frequency_eV": 0.89, "highest_plasma_frequency_eV": 2.52, "resistivity_times_mean_free_path_along_best_axis_1e-16_ohm_m2": 24.0, "resistivity_times_mean_free_path_along_worst_axis_1e-16_ohm_m2": 125, "spin_polarisation_of_current_percent": 13}, "structure": {"cell": {"a": 3.357, "c": 25.005}, "sites": [["Ta", "1a", 0, 0, 0], ["Ta", "1b", 0, 0, 0.5], ["Ta", "2h", "1/3", "2/3", 0.2456], ["Se", "2h", "1/3", "2/3", 0.4321], ["S", "2g", 0, 0, 0.1838], ["S", "2g", 0, 0, 0.3075], ["S", "2h", "1/3", "2/3", 0.0618]], "relaxed_in": "r²SCAN+rVV10", "starting_structure": "a calculated one from the Alexandria database"}, "ground_state": {"method": "r²SCAN+rVV10", "program": "dft", "energy_above_hull_meV_per_atom": 13, "magnetic_order": "ferromagnetic", "kind_of_order_is_decided_in_this_method": false}, "notes_on_the_results": {"notes": ["The plasma frequency is 2.52 eV in the ab plane and 0.89 along c, with a root mean square of 2.12.", "The resistivity times λ is 24.0 × 10⁻¹⁶ Ω m² in the ab plane and 125 along c, with a harmonic mean of 32.9.", "The mean plasma frequency is 1.60 eV for the majority spin and 1.40 eV for the minority spin, which add in squares. In these sums the two spins have 0.14 and 0.34 states per eV and atom, with root-mean-square velocities of 3.82 and 2.13 × 10⁵ m/s. With one relaxation time, the current's spin polarisation is 13%, in favour of the majority spin.", "The remaining notes are on the crystal's structure and ground state.", "The magnetic order is undecided, since the lowest states are too close to rank with confidence. DFT often gives a metal weak moments that the real one lacks, so this one's may not be real.", "Spin–orbit coupling takes the ground state's density of states at the Fermi level from 0.47 to 0.61 per eV per atom."]}, "run_times": {"this_property": ["r²SCAN+rVV10 single point with band energies, 7 runs (12 atoms, 450 k-points, spin-polarised): from 28 s (bands at 48 k-points) to 77 s (bands at 320 k-points) on 16 vCPUs (AMD EPYC), summing to 6.6 min.", "BoltzTraP2, band interpolation and Boltzmann transport, 4 runs (12 atoms, 8 bands): from 4 s (48 irreducible k-points) to 7 s (588 irreducible k-points) on 4 vCPUs (Intel Xeon), summing to 19 s.", "Together these used 1.8 vCPU-hours."]}}